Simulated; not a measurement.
{"formula": "ZrO2", "space_group": "P4_2/nmc", "property": "a dopant's or impurity's charge states, levels and formation energy", "of": {"defect": "N on O's site"}, "series": ["Guests on O's site in ZrO2 (P4_2/nmc)", "N on O's site in different crystals"], "results": {"r²SCAN": {"method": {"name": "r²SCAN supercell at one k-point, searched from several starting structures in PBEsol, corrected for its size, and set against HSE06's band edges, with the energies of the states that are stable or nearly so from a larger supercell of 144 atoms", "program": "VASP 6.6.1 for the supercells and the alignment of the band edges, and our DFT code for the host's permittivities, gap in HSE06 and competing phases, with our own scripts for the search, the relaxations and the size correction", "known_error": "As it's run here, 23 levels of single acceptors were 0.20 eV from measured ones on average, or 48% of their mean depth, and mostly too deep. It gave no value for 1 more, which may be the harder ones. The tests of the method as it's run here weren't blind: the calculation, and our rules for which values count, were refined after results on those cases had been seen, though nothing was fitted to them. With earlier builds and no larger supercell, a blind test missed our pass mark on 15 acceptors, whose depths were 0.20 eV from measured ones on average (75% of the mean depth), and mostly too large. Formation energies were checked only for 8 interstitial 3d metals in Si, and were 0.43 eV (16%) from measured ones on average, and mostly too low.", "formation_energies": "They are VASP's, all raised by 0.01 eV, which is our DFT code's difference from it on single points at a charge of −1, each with its own elements. That is because VASP's PAW files here are lighter. At a charge of +5 the shifted energy still lies about 0.30 eV above our DFT code's."}, "values": {"host_band_gap_in_HSE06_eV": 5.71, "stable_charges": null, "transition_levels": [{"charges": "+5/+4", "above_valence_band_eV": 1.39, "below_conduction_band_eV": 4.32}, {"charges": "+4/+3", "above_valence_band_eV": null, "below_conduction_band_eV": null}, {"charges": "+3/+2", "above_valence_band_eV": null, "below_conduction_band_eV": null}, {"charges": "+2/+1", "above_valence_band_eV": 2.27, "below_conduction_band_eV": 3.44}, {"charges": "+1/-1", "above_valence_band_eV": 2.32, "below_conduction_band_eV": 3.39}], "formation_energy_with_fermi_level_at_valence_band_top_eV": {"+5": -7.55, "+4": -6.16, "+3": null, "+2": -2.54, "+1": -0.28, "0": 2.73, "-1": 4.36}, "formation_energy_with_fermi_level_in_mid_gap_eV": 1.51, "growth_for_these_energies": {"favours_the_defect": "most", "chemical_potentials_from_elements_at_0_K_eV": {"N": -1.03, "O": -4.07}, "in_equilibrium_with": ["N₂ gas at 1000 K and 1 bar", "solid Zr₄O₅N₂ from the Materials Project"]}, "unpaired_electrons": {"+5": 0, "+4": 1, "+3": 0, "+2": 1, "+1": 0, "-1": 0}}, "bader_charges": {"method": "Bader's partition of r²SCAN's density in our DFT code, on VASP's structures and spins, in units of e. They are usually much smaller than formal charges.", "by_the_cell's_charge": {"+5": {"guest": 0.37, "nearest_neighbours": [{"element": "O", "count": 2, "mean_charge": -0.66}]}, "+4": {"guest": 0.07, "nearest_neighbours": [{"element": "O", "count": 2, "mean_charge": -0.78}]}, "+2": {"guest": -0.47, "nearest_neighbours": [{"element": "O", "count": 1, "mean_charge": -0.89}]}, "+1": {"guest": -0.96, "nearest_neighbours": [{"element": "O", "count": 1, "mean_charge": -0.9}]}, "−1": {"guest": -1.7, "nearest_neighbours": [{"element": "Zr", "count": 4, "mean_charge": 2.64, "in_the_perfect_crystal": 2.7}]}}}, "second_code": {"method": "Our DFT code repeated the stable states in r²SCAN as single points on VASP's structures and spins, with its own PAW files and its own energies of the elements. It then searched each for a lower electronic state, with the spin free and the atoms held. The structures, the band edges, any change in a larger supercell and any hydrogen-like estimate are taken from the first calculation, so those aren't checked.", "levels_above_valence_band": {"(+5/+4)": {"VASP_eV": 1.39, "dft_eV": 1.49, "difference_as_percent_of_the_gap": 1.8}, "(+2/+1)": {"VASP_eV": 2.27, "dft_eV": 2.28, "difference_as_percent_of_the_gap": 0.2}, "(+1/−1)": {"VASP_eV": 2.32, "dft_eV": 2.34, "difference_as_percent_of_the_gap": 0.3}}, "formation_energy_from_the_elements_in_mid_gap": {"VASP_eV": 4.53, "dft_eV": 4.54, "difference_as_percent": 0.3}, "search_by_charge": {"+5": "It found no state more than 0.05 eV lower.", "+4": "It found no state more than 0.05 eV lower.", "+2": "It found no state more than 0.05 eV lower.", "+1": "It found no state more than 0.05 eV lower.", "−1": "It found no state more than 0.05 eV lower."}}, "g0w0": {"method": "Our DFT code ran G₀W₀ from r²SCAN, without spin–orbit coupling, on the host's own cell, with a k-mesh of 4×4×3, and on the defect's closed shells, with the supercell's 60 sites and one k-point. A closed shell's quasiparticle gives the level with the atoms held, and our own code corrects that for the cell's size, taking its charge as a point. VASP's energy of the relaxation that follows is added where an electron leaves, and subtracted where one arrives. A level that takes several electrons at once is the mean of its steps. These levels weren't converged in the cell's size or checked against measurements, and a d or f level can depend strongly on the functional from which G₀W₀ starts.", "host's_gap_eV": 6.01, "levels": {"(+5/+4)": {"r²SCAN's_level_as_percent_of_HSE06's_gap": 24, "G₀W₀'s_level_above_its_valence_band_eV": 1.31, "as_percent_of_its_gap": 22, "steps": [{"from_charge": 5, "to_charge": 4, "G₀W₀'s_level_with_the_atoms_held_eV": 2.65, "change_in_a_larger_supercell_eV": -0.16}]}, "(+2/+1)": {"r²SCAN's_level_as_percent_of_HSE06's_gap": 40, "G₀W₀'s_level_above_its_valence_band_eV": 2.21, "as_percent_of_its_gap": 37, "steps": [{"from_charge": 1, "to_charge": 2, "G₀W₀'s_level_with_the_atoms_held_eV": 0.86, "r²SCAN's_relaxation_energy_eV": 1.17, "change_in_a_larger_supercell_eV": 0.18}]}, "(+1/−1)": {"r²SCAN's_level_as_percent_of_HSE06's_gap": 41, "G₀W₀'s_level_above_its_valence_band_eV": 2.42, "as_percent_of_its_gap": 40, "steps": [{"from_charge": 1, "to_charge": 0, "G₀W₀'s_level_with_the_atoms_held_eV": 6.03, "r²SCAN's_relaxation_energy_eV": 2.8, "change_in_a_larger_supercell_eV": 0.15}, {"from_charge": -1, "to_charge": 0, "G₀W₀'s_level_with_the_atoms_held_eV": 0.63, "r²SCAN's_relaxation_energy_eV": 0.86, "change_in_a_larger_supercell_eV": -0.04}]}}}}, "HSE06": {"method": {"name": "HSE06 supercell at one k-point, with the atoms relaxed from where r²SCAN left them after a search in PBEsol, and corrected for its size, with r²SCAN's changes of energy in a larger supercell of 144 atoms", "program": "Our DFT code, after the semilocal runs in VASP 6.6.1, with our own scripts for the search, the relaxations and the size correction", "known_error": "As it's run here, 22 levels of single acceptors were 0.12 eV from measured ones on average, or 29% of their mean depth. It gave no value for 2 more, which may be the harder ones. The tests of the method as it's run here weren't blind: the calculation, and our rules for which values count, were refined after results on those cases had been seen, though nothing was fitted to them."}, "values": {"host_band_gap_eV": 5.71, "stable_charges": null, "transition_levels": [{"charges": "+5/+4", "above_valence_band_eV": 1.38, "below_conduction_band_eV": 4.33}, {"charges": "+4/+2", "above_valence_band_eV": null, "below_conduction_band_eV": null}, {"charges": "+2/+1", "above_valence_band_eV": 2.27, "below_conduction_band_eV": 3.44}, {"charges": "+1/-1", "above_valence_band_eV": 2.45, "below_conduction_band_eV": 3.26}]}}, "DD-RSH-CAM": {"method": {"name": "DD-RSH-CAM supercell at one k-point, with the atoms relaxed from where r²SCAN left them after a search in PBEsol, and corrected for its size, with r²SCAN's changes of energy in a larger supercell of 144 atoms", "program": "Our DFT code, after the semilocal runs in VASP 6.6.1, with our own scripts for the search, the relaxations and the size correction", "known_error": "As it's run here, 20 levels of single acceptors were 0.53 eV from measured ones on average, or 122% of their mean depth, and mostly too deep. We count that as a miss. It gave no value for 4 more, which may be the harder ones. The tests of the method as it's run here weren't blind: the calculation, and our rules for which values count, were refined after results on those cases had been seen, though nothing was fitted to them."}, "values": {"host_band_gap_eV": 6.64, "stable_charges": null, "transition_levels": [{"charges": "+5/+4", "above_valence_band_eV": 1.86, "below_conduction_band_eV": 4.78}, {"charges": "+4/+2", "above_valence_band_eV": null, "below_conduction_band_eV": null}, {"charges": "+2/+1", "above_valence_band_eV": 2.94, "below_conduction_band_eV": 3.69}, {"charges": "+1/-1", "above_valence_band_eV": 3.07, "below_conduction_band_eV": 3.57}]}}}, "formation_energy_from_the_elements_in_mid_gap": {"about": "The guest comes from its element at 0 K, and any atom that it replaces returns to its own, so no compound limits their chemical potentials. The Fermi level is in the middle of HSE06's gap, and each method has its own lowest charge there. The elements have r²SCAN's structures and magnetic orders in each method, but for weak moments and moves worth under 0.05 eV, and any change that r²SCAN found in a larger supercell is added in each. Unless it's noted otherwise, the r²SCAN and rev-vdW-DF2 values are VASP's, shifted by our DFT code's difference from it on single points in r²SCAN. The HSE06 value comes from the same code and supercells as its levels, with no dispersion forces. The rev-vdW-DF2 value comes from single points in VASP on r²SCAN's structures and spins, at each charge within 0.5 eV of the lowest in r²SCAN. HSE06's and rev-vdW-DF2's formation energies haven't been checked against measurements.", "r²SCAN": {"program": "VASP, shifted towards our DFT code", "charge": -1, "energy_eV": 4.54}, "HSE06": {"no_value": "It isn't settled in this method."}, "rev-vdW-DF2": {"program": "VASP, shifted towards our DFT code", "charge": -1, "energy_eV": 4.36}, "agreement": {"on_the_sign": "they agree", "spread_eV": 0.18, "spread_as_percent_of_the_mean_size": 4}}, "explaining_quantities": {"about": "These are for the first supercell, and the charges that came out stable, except those whose energy is only an estimate. Each functional relaxes from the last one's structure, and stops once it's predicted to gain under 8 meV more (16 in r²SCAN, after its first step), so distances may be a few hundredths of an Å off its own minimum, or still the last one's. One k-point can split bonds that should be equal, by as much as 6% for a soft centre in a narrow gap, and so a splitting of that size doesn't show a real distortion. A guest's move off its site may be false too. Orbitals are Kohn–Sham ones at the supercell's one k-point, which misses the band edges, and count from that functional's own valence-band top with no correction for the cell's charge, so they aren't transition levels. The nearest atoms needn't all be bonded.", "host_band_edges_on_r²SCAN's_structure_with_the_mean_potentials_aligned": {"r²SCAN": {"valence_band_top_eV": 0.0, "conduction_band_bottom_eV": 4.59}, "HSE06": {"valence_band_top_eV": -0.72, "conduction_band_bottom_eV": 4.99}}, "host_static_permittivity_in_r²SCAN_principal_values": [18.0, 76.2, 76.2], "r²SCAN": {"moments_and_shares": "within VASP's atomic spheres", "nearest_atoms_of_the_replaced_atom_Å": {"Zr": [2.08, 2.08, 2.39, 2.39]}, "by_charge": {"+5": {"is_settled": false, "no_atom_moved_in_this_functional": true, "nearest_atoms_Å": {"O": [1.3, 2.39, 2.48]}, "guest_off_its_site_Å": 0.42, "the_cell's_moment_μB": 0, "highest_filled_orbital": {"eV": 0.1, "percent_on_the_guest": 0}, "lowest_empty_orbital": {"eV": 1.62, "percent_on_the_guest": 43}}, "+4": {"is_settled": false, "no_atom_moved_in_this_functional": true, "nearest_atoms_Å": {"O": [1.36, 2.5], "Zr": [2.35]}, "guest_off_its_site_Å": 0.31, "largest_move_of_a_host_atom_Å": 1.25, "the_cell's_moment_μB": 1, "moment_on_the_guest_μB": 0.43, "highest_filled_orbital": {"eV": 0.86, "percent_on_the_guest": 36}, "lowest_empty_orbital": {"eV": 2.59, "percent_on_the_guest": 42}}, "+2": {"is_settled": false, "nearest_atoms_Å": {"O": [1.38, 2.69], "Zr": [2.14, 2.14]}, "guest_off_its_site_Å": 1.25, "largest_move_of_a_host_atom_Å": 0.34, "the_cell's_moment_μB": 1, "moment_on_the_guest_μB": 0.54, "highest_filled_orbital": {"eV": 0.71, "percent_on_the_guest": 34}, "lowest_empty_orbital": {"eV": 2.64, "percent_on_the_guest": 55}}, "+1": {"is_settled": false, "no_atom_moved_in_this_functional": true, "nearest_atoms_Å": {"O": [1.46], "Zr": [2.11, 2.11, 2.53]}, "guest_off_its_site_Å": 0.03, "largest_move_of_a_host_atom_Å": 1.12, "the_cell's_moment_μB": 0, "highest_filled_orbital": {"eV": 0.86, "percent_on_the_guest": 40}, "lowest_empty_orbital": {"eV": 4.7, "percent_on_the_guest": 2}}, "-1": {"is_settled": false, "no_atom_moved_in_this_functional": true, "nearest_atoms_Å": {"Zr": [2.05, 2.05, 2.25, 2.25]}, "guest_off_its_site_Å": 0.1, "largest_move_of_a_host_atom_Å": 0.1, "the_cell's_moment_μB": 0, "highest_filled_orbital": {"eV": 0.43, "percent_on_the_guest": 34}, "lowest_empty_orbital": {"eV": 4.72, "percent_on_the_guest": 0}}}}, "HSE06": {"moments_and_shares": "Hirshfeld's and Voronoi's, in our DFT code", "nearest_atoms_of_the_replaced_atom_Å": {"Zr": [2.07, 2.07, 2.4, 2.4]}, "by_charge": {"+5": {"is_settled": false, "nearest_atoms_Å": {"O": [1.26, 2.41, 2.47]}, "guest_off_its_site_Å": 0.46, "largest_move_of_a_host_atom_Å": 1.2, "the_cell's_moment_μB": 0, "highest_filled_orbital": {"eV": 0.07, "percent_on_the_guest": 0}, "lowest_empty_orbital": {"eV": 3.03, "percent_on_the_guest": 44}}, "+4": {"is_settled": false, "nearest_atoms_Å": {"Zr": [2.38, 2.51]}, "guest_off_its_site_Å": 0.33, "largest_move_of_a_host_atom_Å": 1.25, "the_cell's_moment_μB": 1, "moment_on_the_guest_μB": 0.5, "highest_filled_orbital": {"eV": 0.88, "percent_on_the_guest": 38}, "lowest_empty_orbital": {"eV": 3.88, "percent_on_the_guest": 44}}, "+2": {"is_settled": false, "nearest_atoms_Å": {"O": [1.37, 2.69], "Zr": [2.15, 2.15]}, "guest_off_its_site_Å": 1.25, "largest_move_of_a_host_atom_Å": 0.34, "the_cell's_moment_μB": 1, "moment_on_the_guest_μB": 0.68, "highest_filled_orbital": {"eV": 0.75, "percent_on_the_guest": 40}, "lowest_empty_orbital": {"eV": 3.85, "percent_on_the_guest": 59}}, "+1": {"is_settled": false, "nearest_atoms_Å": {"O": [1.46], "Zr": [2.1, 2.1, 2.52]}, "guest_off_its_site_Å": 0.03, "largest_move_of_a_host_atom_Å": 1.12, "the_cell's_moment_μB": 0, "highest_filled_orbital": {"eV": 0.88, "percent_on_the_guest": 48}, "lowest_empty_orbital": {"eV": 5.85, "percent_on_the_guest": 4}}, "-1": {"is_settled": false, "no_atom_moved_in_this_functional": true, "nearest_atoms_Å": {"Zr": [2.04, 2.04, 2.26, 2.26]}, "guest_off_its_site_Å": 0.1, "largest_move_of_a_host_atom_Å": 0.1, "the_cell's_moment_μB": 0, "highest_filled_orbital": {"eV": 0.54, "percent_on_the_guest": 44}, "lowest_empty_orbital": {"eV": 5.86, "percent_on_the_guest": 1}}}}, "DD-RSH-CAM": {"moments_and_shares": "Hirshfeld's and Voronoi's, in our DFT code", "nearest_atoms_of_the_replaced_atom_Å": {"Zr": [2.06, 2.06, 2.41, 2.41]}, "by_charge": {"+5": {"is_settled": false, "nearest_atoms_Å": {"O": [2.42, 2.48]}, "guest_off_its_site_Å": 0.47, "largest_move_of_a_host_atom_Å": 1.23, "the_cell's_moment_μB": 0, "highest_filled_orbital": {"eV": 0.05, "percent_on_the_guest": 0}, "lowest_empty_orbital": {"eV": 4.13, "percent_on_the_guest": 44}}, "+4": {"is_settled": false, "nearest_atoms_Å": {"O": [1.34], "Zr": [2.38, 2.52]}, "guest_off_its_site_Å": 0.34, "largest_move_of_a_host_atom_Å": 1.27, "the_cell's_moment_μB": 1, "moment_on_the_guest_μB": 0.52, "highest_filled_orbital": {"eV": 0.82, "percent_on_the_guest": 38}, "lowest_empty_orbital": {"eV": 4.99, "percent_on_the_guest": 43}}, "+2": {"is_settled": false, "nearest_atoms_Å": {"O": [1.37, 2.69], "Zr": [2.15, 2.15]}, "guest_off_its_site_Å": 1.26, "largest_move_of_a_host_atom_Å": 0.34, "the_cell's_moment_μB": 1, "moment_on_the_guest_μB": 0.7, "highest_filled_orbital": {"eV": 0.84, "percent_on_the_guest": 42}, "lowest_empty_orbital": {"eV": 5.0, "percent_on_the_guest": 58}}, "+1": {"is_settled": false, "nearest_atoms_Å": {"O": [1.45], "Zr": [2.11, 2.11, 2.52]}, "guest_off_its_site_Å": 0.05, "largest_move_of_a_host_atom_Å": 1.11, "the_cell's_moment_μB": 0, "highest_filled_orbital": {"eV": 1.07, "percent_on_the_guest": 51}, "lowest_empty_orbital": {"eV": 6.78, "percent_on_the_guest": 3}}, "-1": {"is_settled": false, "nearest_atoms_Å": {"Zr": [2.05, 2.05, 2.27, 2.27]}, "guest_off_its_site_Å": 0.11, "largest_move_of_a_host_atom_Å": 0.1, "the_cell's_moment_μB": 0, "highest_filled_orbital": {"eV": 0.67, "percent_on_the_guest": 48}, "lowest_empty_orbital": {"eV": 6.78, "percent_on_the_guest": 1}}}}}, "structure": {"host": {"relaxed_in": "r²SCAN", "relaxed_by": "our DFT code", "origin_choice": 2, "cell": {"a": 3.601, "c": 5.227}, "sites": [["Zr", "2a", 0.75, 0.25, 0.75], ["O", "4d", 0.25, 0.25, 0.0532]], "starting_structure": "a calculated one from the Materials Project"}, "defect_in_r²SCAN": {"supercell_vectors_Å": [[3.601, 7.202, -5.227], [3.601, 7.202, 5.227], [7.202, -3.601, -5.227]], "the_16_nearest_atoms_from_the_guest_by_charge_Å": {"+5, not settled": [["O", 0.91, -0.88, 0.2], ["O", -0.17, 0.21, -1.27], ["O", 1.58, 1.8, -0.09], ["O", -1.87, -1.63, 0.08], ["Zr", 2.04, 0.18, -1.46], ["Zr", -0.16, 2.01, 1.54], ["Zr", -2.34, 0.05, -1.19], ["Zr", -0.32, -1.94, 1.76], ["O", -2.03, 1.8, -0.02], ["O", -0.25, -0.07, 2.94], ["O", 3.35, -0.1, 0.17], ["O", 1.57, -1.58, -2.58], ["O", 1.61, 1.68, 2.49], ["O", 0.02, -3.43, 0.25], ["O", 1.6, -1.82, 2.54], ["O", -1.89, -1.54, -2.61]], "+4, not settled": [["O", 0.94, -0.95, 0.15], ["O", -0.14, 0.21, -1.34], ["Zr", -0.13, 1.87, 1.42], ["O", 1.77, 1.75, -0.24], ["Zr", 2.04, 0.07, -1.49], ["Zr", -2.23, -0.1, -1.26], ["Zr", -0.25, -2.04, 1.6], ["O", -1.86, -1.83, -0.08], ["O", -2.01, 1.71, -0.12], ["O", -0.19, -0.2, 2.89], ["O", 1.65, 1.56, 2.35], ["O", 3.44, -0.21, 0.09], ["O", -1.87, 1.71, 2.45], ["O", 1.59, -1.71, -2.66], ["O", 1.66, -1.96, 2.43], ["O", -0.12, 3.54, 0.22]], "+2, not settled": [["O", 0.01, 0.0, 1.38], ["Zr", 0.0, -2.13, -0.17], ["Zr", 0.04, 2.14, -0.17], ["O", -1.77, 1.83, 0.89], ["O", 1.8, -1.81, 0.88], ["O", -1.81, -1.89, 0.87], ["O", 1.84, 1.87, 0.88], ["O", -1.59, 1.73, -1.75], ["O", -1.57, -1.74, -1.76], ["O", 1.59, 1.74, -1.77], ["O", 1.61, -1.73, -1.76], ["Zr", -1.88, 0.06, 2.48], ["Zr", 1.91, -0.05, 2.47], ["Zr", -1.87, -0.01, -2.91], ["Zr", 1.9, 0.01, -2.91], ["O", 0.01, 0.0, -3.74]], "+1, not settled": [["O", 0.0, 0.0, -1.46], ["Zr", 0.04, 1.82, 1.07], ["Zr", -0.04, -1.82, 1.07], ["Zr", 2.06, -0.02, -1.47], ["Zr", -2.06, 0.02, -1.47], ["O", 0.0, 0.0, 2.65], ["O", -1.87, -1.82, -0.48], ["O", 1.87, 1.82, -0.48], ["O", 1.9, -1.87, -0.47], ["O", -1.9, 1.87, -0.47], ["O", 1.75, -1.83, 2.12], ["O", -1.76, 1.82, 2.11], ["O", 1.84, 1.78, 2.13], ["O", -1.84, -1.78, 2.13], ["O", 0.01, 3.6, -0.01], ["O", -0.02, -3.61, -0.01]], "-1, not settled": [["Zr", 0.0, 1.73, 1.1], ["Zr", 0.01, -1.73, 1.1], ["Zr", -1.72, 0.02, -1.45], ["Zr", 1.73, -0.01, -1.44], ["O", 0.0, 0.0, -2.61], ["O", -1.88, -1.81, -0.44], ["O", 1.88, 1.81, -0.44], ["O", 1.87, -1.83, -0.44], ["O", -1.87, 1.83, -0.44], ["O", 0.0, 0.0, 2.69], ["O", 1.79, 1.8, 2.17], ["O", -1.79, -1.8, 2.17], ["O", -1.8, 1.8, 2.18], ["O", 1.8, -1.8, 2.18], ["O", -0.01, -3.58, 0.1], ["O", 0.01, 3.59, 0.1]]}}}, "notes": {"on all the methods": ["Charges from +5 to −1 were calculated, in a supercell of 60 atoms whose images lie 9.6 Å apart. There, at one mean-value k-point, away from Γ, VASP relaxed 119 defect structures with PBEsol, and then, with r²SCAN, the best at each charge that the defect held. A relaxation stops, often at its first step in the second functional, once it is predicted to gain under 4 meV more in the first or 8 meV in the second (16 after its first step), and that gain is counted. One that runs out of steps may have up to 50 meV left. The size correction (after Kumagai and Oba) uses a static permittivity of 18 to 76 by axis. Of the structures in PBEsol, 64 began from random distortions, at charges of +5, +4, +3, +2, +1 and −1. Where PBEsol left other forms near the best there, the lowest few were relaxed in r²SCAN too. Last, eleven in PBEsol began from the best structure of a nearby charge. That stage, with its finds carried to nearby charges, lowered the first supercell's own state by 0.19 eV at +2. Since the first supercell's size can decide between close structures, one more of them, at a charge of +5, was relaxed in r²SCAN in a larger one too. No clearly lower state came of that.", "At a charge of +5 the correction for the cell's size is 1.2 eV. It takes the charge as a point, and hasn't been tested here at so high a charge, so what rests on that state is less sure than usual.", "No charge more positive than +5 was calculated, though it may reach one, so a level may be missing, and the formation energy too high.", "Only the nearest neighbours are listed, so longer bonds may be left out.", "Every value leaves out spin–orbit coupling, which in r²SCAN hardly changes the host's gap.", "The host was relaxed with its symmetry kept. On a coarser k-mesh that both codes took, VASP's gap with the supercell's PAW files differs from our DFT code's in HSE06 by +0.002 eV (+0.0%), and in DD-RSH-CAM by +0.007 eV (+0.1%).", "DD-RSH-CAM's share of exact exchange comes from the electronic permittivity in r²SCAN, and wasn't made self-consistent. Fitted to the screening in the random-phase approximation on r²SCAN's bands, its inverse range is 1.49 Å⁻¹.", "The search can still miss a lower structure. In 91 settled defects of a random sample, twelve further random starting structures at each charge that they held lowered the least energy at some Fermi level by over 0.1 eV in 11, in r²SCAN's first supercell. The median of those falls was 0.4 eV (17% of the gap), and the largest 1.9 eV. Counting unstable charges too, 27 of 424 states fell by over 0.1 eV. This record's values include no such further random structures.", "At a charge of +2, the stage with random starts replaced the search's earlier state, for a gain of under 0.5 eV. That earlier state didn't go on to any larger supercell or hybrid, where it could be the lower. ", "To scale any error here, 0.1 eV is 1.8% of this crystal's gap in HSE06. The tests and other runs of ours that the methods' notes cite mostly used earlier builds of the programs."], "on r²SCAN": ["Aligned by the mean electrostatic potential, HSE06's valence-band top lies 0.72 eV below r²SCAN's, and its conduction-band bottom 0.40 eV above r²SCAN's, whose gap is 4.59 eV with the supercell's settings. Unless it is said below, a deep level stays put while those edges move, so its depth changes by that edge's shift.", "With r²SCAN, VASP also relaxed the states that are stable or nearly so in a larger supercell, of 144 atoms whose images lie 12.7 Å apart, and corrected them likewise. That changed their energies by +0.02 eV at +5, −0.14 eV at +4, +0.01 eV at +3, −0.30 eV at +2, −0.13 eV at +1, +0.03 eV at 0 and −0.01 eV at −1. The results include those changes, while the structures are the first cell's. Any other charge takes the change of the nearest one that was repeated. Counting from the valence-band top, the first cell alone gave (+5/+4) at 1.55 eV; (+4/+3) at 1.84 eV; (+3/+2) at 1.94 eV; (+2/+1) at 2.09 eV; (+1/−1) at 2.26 eV. Not all of that is settled. A still larger cell might move (+5/+4) and (+2/+1) by up to as much again, either way.", "The level (+1/−1) takes more than one electron at once (negative U), and there the charge 0 lies 0.69 eV higher.", "At a charge of −1, it has 4 Zr at 2.05 to 2.25 Å, where O had 4 Zr at 2.07 to 2.40 Å. At a charge of +1, it has 1 O at 1.46 Å and 4 Zr at 2.11 to 2.53 Å, where O had 4 Zr at 2.07 to 2.40 Å, and one O atom has moved 1.1 Å towards the defect's site. At a charge of +2, with one unpaired electron and 69% of the atoms' spin on one N, it has 1 O at 1.38 Å and 2 Zr at 2.14 Å, where O had 4 Zr at 2.07 to 2.40 Å (of which 2 Zr are now 3.46 Å away), and lies 1.2 Å off the site. At a charge of +5, it has 2 O at 1.29 Å and 1 Zr at 2.51 Å, where O had 4 Zr at 2.07 to 2.40 Å (of which 3 Zr are now 2.54 to 2.64 Å away), and lies 0.4 Å off the site, and 2 O atoms have moved 1.0 to 1.2 Å towards the defect's site.", "At a charge of +3 it or the atoms near it can rearrange, but the best such structure that was found misses being stable by 0.18 eV where it comes nearest: it has 2 O at 1.40 to 1.45 Å and 2 Zr at 2.14 to 2.25 Å, where O had 4 Zr at 2.07 to 2.40 Å (of which 2 Zr are now 3.39 to 3.67 Å away), and lies 1.5 Å off the site, and one O atom has moved 0.9 Å towards the defect's site.", "The closed shell at a charge of +3 came out unstable beside a stable open one, from whose structure it may not have been started. So a lower form or spin of it may have been missed, and its energy and levels aren't settled.", "These numbers aren't settled, and are only for information. The charges that came out stable are +5, +4, +2, +1 and −1. With the Fermi level at the valence-band top, the formation energy came out at −4.17 eV at a charge of +3. Counted from the valence-band top, the runs put the level (+4/+2) at 1.81 eV.", "N₂ and O₂ are taken as no richer than at 1000 K and 1 bar, and all else is at 0 K.", "HSE06 often makes so wide a gap too narrow, by a few tenths of an eV or, in the widest, by over 2 eV, so levels may lie further from one edge or both than is given, and one just inside the true gap may be missed. The edges' error also passes into the formation energies of charged states, and of those with a shallow or localised carrier.", "The chemical potentials rest on energies at 0 K in r²SCAN, by our DFT code, of the elements, the host and any competing phases, each relaxed within its symmetry and searched for lower magnetic states in small cells. Those phases were picked from lists of known and predicted crystals by earlier calculations and learned potentials' estimates, so one may have been missed. Unmeasured cells that seem to be only the host with a little of the guest weren't counted.", "The potentials depend on a compound of which our lists have no measured structure. If it isn't really so stable, the defect would usually cost less."], "on HSE06": ["Our DFT code then relaxed the perfect cell and seven of the defect's structures in HSE06, on the same lattice. The perfect cell's atoms moved by up to 0.02 Å, which gained 0.02 eV, and the defect's structures were given the same moves beforehand. The valence-band top and the gap of 5.71 eV are HSE06's by our DFT code for the crystal's own cell, whose atoms were relaxed likewise, but on a k-mesh and with its symmetry kept. That hardly changed the gap.", "The study in r²SCAN has these doubts. The closed shell at a charge of +3 came out unstable beside a stable open one, from whose structure it may not have been started. So a lower form or spin of it may have been missed, and its energy and levels aren't settled. The hybrid started only from its structures, so a level beside a charge of +3 isn't settled here either.", "At each structure's end our DFT code searched for a lower electronic state, with the net spin free. The atoms were held in that search, so it can miss a state that is lower only once they have moved. For the states that count it found none more than 0.03 eV lower.", "With r²SCAN, VASP also relaxed the states that are stable or nearly so in a larger supercell, of 144 atoms whose images lie 12.7 Å apart, and corrected them likewise. That changed their energies by +0.02 eV at +5, −0.14 eV at +4, +0.01 eV at +3, −0.30 eV at +2, −0.13 eV at +1, +0.03 eV at 0 and −0.01 eV at −1. HSE06 wasn't run in that cell, and its energies at those charges are given the same changes. A still larger cell might move a level by up to as much again, either way. Any other charge takes the change of the nearest one that was repeated.", "As the Fermi level rises through the gap, the defect's charge seems to go from +5 to +4, then +2, then +1, then −1. (+5/+4) lies 1.38 eV above the valence-band top and 4.33 eV below the conduction-band bottom. (+4/+2) isn't settled, and came out 1.98 eV above the valence-band top and 3.73 eV below the conduction-band bottom. It takes more than one electron at once, but there the charge +3 lies 0.03 eV higher, so near that a negative U isn't shown. (+2/+1) lies 2.27 eV above the valence-band top and 3.44 eV below the conduction-band bottom. (+1/−1) lies 2.45 eV above the valence-band top and 3.26 eV below the conduction-band bottom. It takes more than one electron at once (negative U), and there the charge 0 lies 0.91 eV higher.", "Counting from the valence-band top, the study from r²SCAN's energies, in the same gap, has (+5/+4) at 1.39 eV; (+4/+2) at 1.81 eV; (+2/+1) at 2.27 eV; (+1/−1) at 2.32 eV. Not all of that study's levels are settled.", "At a charge of −1, it has 4 Zr at 2.04 to 2.26 Å, where O had 4 Zr at 2.07 to 2.41 Å. At a charge of +1, it has 1 O at 1.46 Å and 4 Zr at 2.10 to 2.53 Å, where O had 4 Zr at 2.07 to 2.41 Å, and one O atom has moved 1.1 Å towards the defect's site. At a charge of +2, with one unpaired electron and 67% of the atoms' spin on one N, it has 1 O at 1.37 Å and 2 Zr at 2.15 Å, where O had 4 Zr at 2.07 to 2.41 Å (of which 2 Zr are now 3.48 Å away), and lies 1.3 Å off the site. At a charge of +4, with one unpaired electron and 50% of the atoms' spin on one N, it has 2 O at 1.34 Å and 2 Zr at 2.51 to 2.57 Å, where O had 4 Zr at 2.07 to 2.41 Å (of which 2 Zr are now 2.38 to 2.61 Å away), and lies 0.3 Å off the site, and 2 O atoms have moved 1.0 to 1.2 Å towards the defect's site. At a charge of +5, it has 2 O at 1.25 Å and 1 Zr at 2.51 Å, where O had 4 Zr at 2.07 to 2.41 Å (of which 3 Zr are now 2.58 to 2.67 Å away), and lies 0.5 Å off the site, and 2 O atoms have moved 1.0 to 1.2 Å towards the defect's site.", "At a charge of +3 it can rearrange, but the best such structure that was found misses being stable by 0.03 eV where it comes nearest: it has 2 O at 1.41 Å and 2 Zr at 2.13 to 2.25 Å, where O had 4 Zr at 2.07 to 2.41 Å (of which 2 Zr are now 3.38 to 3.67 Å away), and lies 1.5 Å off the site, and one O atom has moved 0.9 Å towards the defect's site.", "The defect's own relaxation in HSE06 gained 0.11 eV at +5, 0.04 eV at +4, 0.03 eV at +3, 0.01 eV at +2, 0.01 eV at +1, 0.01 eV at 0 and 0.00 eV at −1.", "HSE06 often makes so wide a gap too narrow, by a few tenths of an eV or, in the widest, by over 2 eV, so levels may lie further from one edge or both than is given, and one just inside the true gap may be missed."], "on DD-RSH-CAM": ["Our DFT code then relaxed the perfect cell and seven of the defect's structures in DD-RSH-CAM, on the same lattice. The perfect cell's atoms moved by up to 0.03 Å, which gained 0.08 eV, and the defect's structures were given the same moves beforehand. The valence-band top and the gap of 6.64 eV are DD-RSH-CAM's by our DFT code for the crystal's own cell, whose atoms were relaxed likewise, but on a k-mesh and with its symmetry kept. That widened the gap by 0.03 eV. DD-RSH-CAM's share of exact exchange falls from 100% at short range to 20% at long range, which is the inverse of the crystal's electronic permittivity, and is half way between at 0.3 Å. Where a band edge is made of d levels whose shell isn't full, DD-RSH-CAM's gap can be far too wide: by 1 to 3 eV in the monoxides from MnO to NiO (Liu et al., 2020, J. Phys.: Condens. Matter 32, 015502). In our tests it is 0.7 eV too wide in TiO₂, whose shell is empty, and in LiCoO₂, whose cobalt has no moment, it is 6.5 eV where HSE06 gives 4.2.", "The study in r²SCAN has these doubts. The closed shell at a charge of +3 came out unstable beside a stable open one, from whose structure it may not have been started. So a lower form or spin of it may have been missed, and its energy and levels aren't settled. The hybrid started only from its structures, so a level beside a charge of +3 isn't settled here either.", "At each structure's end our DFT code searched for a lower electronic state, with the net spin free. The atoms were held in that search, so it can miss a state that is lower only once they have moved. For the states that count it found none more than 0.03 eV lower.", "With r²SCAN, VASP also relaxed the states that are stable or nearly so in a larger supercell, of 144 atoms whose images lie 12.7 Å apart, and corrected them likewise. That changed their energies by +0.02 eV at +5, −0.14 eV at +4, +0.01 eV at +3, −0.30 eV at +2, −0.13 eV at +1, +0.03 eV at 0 and −0.01 eV at −1. DD-RSH-CAM wasn't run in that cell, and its energies at those charges are given the same changes. A still larger cell might move a level by up to as much again, either way. Any other charge takes the change of the nearest one that was repeated.", "As the Fermi level rises through the gap, the defect's charge seems to go from +5 to +4, then +2, then +1, then −1. (+5/+4) lies 1.86 eV above the valence-band top and 4.78 eV below the conduction-band bottom. (+4/+2) isn't settled, and came out 2.57 eV above the valence-band top and 4.07 eV below the conduction-band bottom. It takes more than one electron at once, but there the charge +3 lies 0.08 eV higher, so near that a negative U isn't shown. (+2/+1) lies 2.94 eV above the valence-band top and 3.69 eV below the conduction-band bottom. (+1/−1) lies 3.07 eV above the valence-band top and 3.57 eV below the conduction-band bottom. It takes more than one electron at once (negative U), and there the charge 0 lies 0.88 eV higher.", "Counting from the valence-band top, the study from r²SCAN's energies, in HSE06's gap of 5.7 eV, has (+5/+4) at 1.39 eV; (+4/+2) at 1.81 eV; (+2/+1) at 2.27 eV; (+1/−1) at 2.32 eV. That puts (+5/+4) 4.32 eV, (+4/+2) 3.90 eV, (+2/+1) 3.44 eV and (+1/−1) 3.39 eV below HSE06's conduction-band bottom. Not all of that study's levels are settled.", "At a charge of −1, it has 4 Zr at 2.05 to 2.27 Å, where O had 4 Zr at 2.06 to 2.42 Å. At a charge of +1, it has 1 O at 1.45 Å and 4 Zr at 2.11 to 2.52 Å, where O had 4 Zr at 2.06 to 2.42 Å, and one O atom has moved 1.1 Å towards the defect's site. At a charge of +2, with one unpaired electron and 70% of the atoms' spin on one N, it has 1 O at 1.37 Å and 2 Zr at 2.15 Å, where O had 4 Zr at 2.06 to 2.42 Å (of which 2 Zr are now 3.49 Å away), and lies 1.3 Å off the site. At a charge of +5, it has 2 O at 1.23 Å and 1 Zr at 2.52 Å, where O had 4 Zr at 2.06 to 2.42 Å (of which 3 Zr are now 2.60 to 2.68 Å away), and lies 0.5 Å off the site, and 2 O atoms have moved 1.0 to 1.2 Å towards the defect's site.", "At a charge of +3 it can rearrange, but the best such structure that was found misses being stable by 0.08 eV where it comes nearest: it has 2 O at 1.40 Å and 2 Zr at 2.13 to 2.26 Å, where O had 4 Zr at 2.06 to 2.42 Å (of which 2 Zr are now 3.40 to 3.69 Å away), and lies 1.6 Å off the site, and one O atom has moved 0.9 Å towards the defect's site.", "The defect's own relaxation in DD-RSH-CAM gained 0.27 eV at +5, 0.12 eV at +4, 0.09 eV at +3, 0.03 eV at +2, 0.03 eV at +1, 0.01 eV at 0 and 0.00 eV at −1."]}, "run_times": ["HSE06 single point, with a search for lower states, in our DFT code (60 atoms): 186 s on 8 vCPUs (AMD EPYC).", "HSE06 relaxation, with a search for lower states, in our DFT code, 8 runs (60 atoms): 112 to 976 s each on 8 vCPUs (AMD EPYC, Intel Xeon).", "HSE06 band edges of the host in our DFT code (6 atoms): 7 s on 16 vCPUs (AMD EPYC).", "HSE06 relaxation of the host's own cell in our DFT code (6 atoms): 18 s on 8 vCPUs (AMD EPYC).", "HSE06 band edges of the host in our DFT code (6 atoms): 16 s on 8 vCPUs (AMD EPYC).", "DD-RSH-CAM single point, with a search for lower states, in our DFT code (60 atoms): 276 s on 8 vCPUs (AMD EPYC).", "DD-RSH-CAM relaxation, with a search for lower states, in our DFT code, 8 runs (60 atoms): 160 to 2,411 s each on 8 vCPUs (AMD EPYC, Intel Xeon).", "DD-RSH-CAM band edges of the host in our DFT code (6 atoms): 8 s on 16 vCPUs (AMD EPYC).", "DD-RSH-CAM relaxation of the host's own cell in our DFT code (6 atoms): 31 s on 8 vCPUs (Intel Xeon).", "DD-RSH-CAM band edges of the host in our DFT code (6 atoms): 13 s on 8 vCPUs (AMD EPYC).", "HSE06 single point of a reference in our DFT code, 2 runs (2 atoms): 6 to 10 s each on 8 vCPUs (AMD EPYC).", "r²SCAN single point, with a search for lower states, in our DFT code, 6 runs (60 atoms): 41 to 115 s each on 8 vCPUs (AMD EPYC, Intel Xeon).", "r²SCAN single point of a reference in our DFT code, 2 runs (2 atoms): 3 to 9 s each on 8 vCPUs (AMD EPYC).", "G₀W₀ of the host in our DFT code (6 atoms): 6 s on 16 vCPUs (AMD EPYC).", "G₀W₀ of a doped supercell in our DFT code, 3 runs (60 atoms): 41 to 168 s each on 16 vCPUs (Intel Xeon)."]}